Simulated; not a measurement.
{"formula": "TlCuScS3", "space_group": "P2_1/m", "property": "plasma frequency and Fermi velocity", "method": {"name": "r²SCAN", "program": "The DFT code and BoltzTraP2 26.3.1", "known_error": "In our tests on 28 metals, its plasma frequencies missed the measured ones by 13% in the median and were mostly too high, most of all in the magnets Fe and FeSn, at 1.7 and 2.6 times the measured."}, "notes": ["BoltzTraP2 interpolated the bands from 574 irreducible k-points. The sums over the Fermi surface are at 300 K, without spin–orbit coupling. The plasma frequency is Drude's, unscreened. All electrons are taken to have one mean free path λ, which isn't calculated. Correlations that make electrons heavier are left out."], "values": {"plasma_frequency_eV": 1.9, "rms_fermi_velocity_1e5_m_per_s": 2.71, "resistivity_times_mean_free_path_1e-16_ohm_m2": 38.1, "lowest_plasma_frequency_eV": 1.02, "highest_plasma_frequency_eV": 2.72, "resistivity_times_mean_free_path_along_best_axis_1e-16_ohm_m2": 18.6, "resistivity_times_mean_free_path_along_worst_axis_1e-16_ohm_m2": 121}, "structure": {"cell": {"a": 8.507, "b": 3.754, "c": 9.056, "beta": 110.1}, "sites": [["Tl", "2e", 0.2096, 0.25, 0.2265], ["Cu", "2e", 0.0836, 0.25, 0.6005], ["Sc", "2e", 0.6724, 0.25, 0.143], ["S", "2e", 0.1217, 0.25, 0.8638], ["S", "2e", 0.5318, 0.25, 0.8445], ["S", "2e", 0.8007, 0.25, 0.459]], "relaxed_in": "r²SCAN", "starting_structure": "a calculated one from the Alexandria database"}, "ground_state": {"method": "r²SCAN", "program": "dft", "energy_above_hull_meV_per_atom": 54, "magnetic_order": "none"}, "notes_on_the_results": {"notes": ["The plasma frequency is 2.72 eV along b, 1.55 at 10° from c and 1.02 at 10° from the normal to the bc plane, with a root mean square of 1.90. On their own k-mesh, these sums have 0.43 states per eV and atom at the Fermi level.", "The resistivity times λ is 18.6 × 10⁻¹⁶ Ω m² along b, 60.1 at 8° from c and 121 at 8° from the normal to the bc plane, with a harmonic mean of 38.1."]}, "run_times": {"this_property": ["r²SCAN single point with band energies, 5 runs (12 atoms, 168 k-points): from 7 s (bands at 80 k-points) to 23 s (bands at 320 k-points) on 16 vCPUs, summing to 68 s.", "BoltzTraP2, band interpolation and Boltzmann transport, 3 runs (12 atoms, 6 bands): from 3 s (80 irreducible k-points) to 4 s (574 irreducible k-points) on 4 vCPUs (AMD EPYC), summing to 10 s.", "Together these used 19 vCPU-minutes."]}}